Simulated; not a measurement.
{"material": "amorphous SiO₂/largely crystalline HfO₂ with an oxide layer of Hg, at 10.9×10¹⁴ cations/cm²", "family": "thinner and thicker dipole layers between amorphous silica and largely crystalline hafnia", "design": {"dopant": "Hg", "codopant": null, "share": 50, "cations": 12}, "added_cations_1e14_per_cm2": {"Hg": 10.88}, "method": "Learned potentials made this structure. NEP89 quenched the two films, and PET-MAD relaxed them, and then, with every mass set to 25 u, melted the middle of the stack at 5000 K, held it at 3200 K for 4.5 ps, cooled it to 1400 K in 9 ps and then to 100 K, and relaxed it. r²SCAN at 500 eV (PAW, Γ point, dipole correction) then relaxed it for up to 12 steps, towards 0.12 eV/Å. Atoms tagged 0 stayed where the potentials put them, and those tagged 2 moved as one body. The undoped stacks' and crystalline oxides' values were calculated beforehand in the DFT code, with the same PAW files. A threshold shift is the vacuum step of a blank, which is the same stack with a layer of HfO₂, less this stack's. The blank's layer has as many cations as this one. What HSE06 adds to the blank is taken from a blank with eight. No cell was tested for whether bonds still join the silica to the hafnia.", "check_against_measurements": "At this dose the method failed its check. With La, Al and Y, mean shifts from the blank were 0.37 V off, where predicting no shift gives 0.29, though the three came out in the measured order. From the stack with no layer, which wasn't the check's zero, they were 0.20 V off. The measured values were interpolated or scaled from other doses, and the other elements and quantities are unchecked at this one. No measured shift was compared for Hg.", "limits": "There is no silicon channel, gate metal or fixed charge, and the layer was put at the interface by hand. The potentials have no explicit long-range electrostatics. PET-MAD's energies favour large dipoles more than r²SCAN's do, so it probably exaggerates differences between layers. The slab's free faces can set its gap. The melt's height is fixed by an assumed volume for each oxide, which the added thickness mostly repeats.", "note": "This is one small glass. Its step scatters from glass to glass by 0.6 to 1.2 V, depending on the layer, so only the mean of many is a prediction. A state's shares are as the DFT code divides it among the atoms, and another division would give other shares.", "zero_of_the_shifts": "The blank only adds HfO₂ to HfO₂, which should shift nothing, yet its vacuum step lies 0.41 ± 0.05 V from that of the stack with no layer, for an unknown cause. So the zero of these shifts is unsure by about that much, and those from the blank were mostly more negative than the measured ones.", "r2SCAN": {"vacuum_step_hafnia_less_silica_eV": -1.595, "slab_gap_eV": 1.435, "highest_filled_state_shares": {"O": 0.73, "Si": 0.0, "Hf": 0.01, "Hg": 0.25}, "lowest_empty_state_shares": {"O": 0.46, "Si": 0.0, "Hf": 0.03, "Hg": 0.51}, "threshold_shift_V": -0.198, "largest_force_left_eV_per_angstrom": 1.38, "dopants": {"Hg": {"effective_coordination_number": 2.37, "oxygen_bond_angstrom": 2.124, "share_of_its_oxygens_on_Si": 0.22, "share_of_its_oxygens_on_Hf": 0.56}}, "Si_O_Si_bridges": 46, "oxygens_on_one_Si": 4, "O_O_bonds": 1}, "structure_from_the_learned_potentials": {"cell_angstrom": [10.5, 10.5, 31.0], "elements": "O O O O O O Si Si Si O O O Si O Si Si Si Si O O O O O Si O O O Si O O Si O O O Si O O O Si O O Si O O O O O Si Si O Si O O O O O Si O O Si O Si O Si Si Si O O Si O O O O Hf Hf O Hf Hf O O Hf O O O Hf O O O O O O O Hf O Hf O O O O O Hf Hf O O O Hf Hf Hf O Hf O Hf O O O Hf O Hf O O O O O Hf O O O O O Hf O O Hf O Hf O O O Hf O O Hf Hf O Hg Hg Hg Hg Hg Hg Hg O O O O O Hg O O O O Hg Hg O O Hg Hg O", "tags": "110011000000110100011000011101011011011011000001000010111000010101010111122221121222212121222121212221222112111121121212212111122212111111112212111111111111111111111111", "positions_angstrom": [[0.313, 4.278, 19.902], [3.844, 5.359, 10.922], [2.245, 6.961, 6.269], [9.739, 0.756, 5.483], [1.591, 9.062, 12.398], [7.565, 10.115, 9.974], [4.377, 3.445, 7.051], [8.325, 4.834, 6.831], [2.793, 5.748, 7.198], [3.972, 4.904, 6.418], [1.731, 2.239, 9.121], [9.006, 8.667, 5.81], [4.841, 0.114, 12.547], [4.089, 9.218, 12.956], [6.05, 4.673, 9.059], [8.582, 0.6, 10.779], [5.438, 9.182, 6.887], [8.047, 7.608, 6.608], [8.058, 1.578, 7.254], [3.796, 1.332, 12.941], [3.605, 7.913, 10.725], [2.16, 9.079, 8.02], [0.265, 2.458, 7.059], [9.608, 6.411, 8.842], [4.755, 3.789, 8.611], [6.994, 3.958, 10.138], [10.035, 4.774, 12.956], [0.621, 10.084, 11.567], [3.973, 8.956, 6.212], [9.701, 1.293, 9.793], [6.451, 1.424, 7.131], [7.666, 1.753, 11.405], [2.896, 3.94, 12.796], [10.213, 9.863, 7.69], [10.391, 4.98, 11.391], [0.077, 3.5, 10.746], [1.187, 9.284, 5.612], [5.669, 6.212, 9.515], [4.203, 2.921, 12.952], [9.506, 5.06, 7.944], [9.492, 5.933, 10.405], [2.745, 5.4, 12.085], [5.422, 9.258, 8.53], [1.712, 4.614, 7.669], [3.032, 2.526, 6.937], [6.487, 8.022, 6.481], [5.645, 2.652, 6.419], [4.13, 6.584, 9.901], [9.346, 2.083, 6.393], [3.34, 6.514, 8.51], [2.411, 8.58, 6.484], [6.914, 4.845, 7.678], [6.181, 0.241, 13.439], [8.411, 7.38, 8.216], [0.635, 9.424, 10.123], [9.518, 10.284, 11.902], [0.568, 2.058, 10.251], [0.404, 7.352, 8.613], [8.251, 6.157, 5.894], [1.647, 2.975, 7.692], [6.047, 0.08, 6.328], [3.034, 8.233, 12.244], [5.942, 1.275, 8.664], [6.885, 3.183, 11.57], [10.173, 9.781, 6.069], [5.996, 10.402, 9.566], [8.738, 3.546, 5.91], [5.14, 0.028, 10.936], [0.667, 8.96, 8.634], [5.264, 2.995, 11.736], [8.674, 5.521, 18.185], [4.898, 3.355, 14.35], [2.095, 6.473, 18.196], [1.988, 4.466, 23.985], [8.985, 4.46, 23.991], [0.236, 0.325, 23.693], [0.241, 7.05, 25.086], [7.334, 8.241, 21.354], [7.719, 6.12, 15.471], [7.239, 5.575, 23.706], [9.076, 0.202, 20.015], [7.239, 0.326, 23.7], [5.49, 5.906, 25.517], [0.22, 3.046, 23.502], [3.737, 1.797, 25.086], [7.268, 4.026, 19.812], [1.986, 0.657, 25.503], [3.641, 4.193, 19.724], [5.485, 3.094, 25.471], [1.923, 9.537, 21.842], [1.996, 8.35, 25.449], [3.755, 8.299, 23.498], [0.232, 1.798, 25.085], [8.982, 6.971, 21.671], [3.746, 7.052, 25.086], [1.258, 1.652, 14.8], [8.992, 8.347, 25.463], [8.838, 8.164, 17.288], [1.992, 5.91, 25.509], [1.98, 3.096, 25.452], [5.492, 9.712, 23.982], [0.227, 8.116, 21.378], [8.988, 0.652, 25.511], [3.741, 0.326, 23.691], [5.496, 8.348, 25.461], [7.116, 2.847, 21.423], [5.483, 5.296, 19.747], [5.491, 4.461, 23.994], [7.012, 6.642, 20.114], [3.776, 2.988, 21.38], [2.018, 4.185, 21.856], [7.37, 6.764, 17.322], [5.483, 0.651, 25.509], [5.447, 1.99, 20.338], [1.982, 7.019, 21.529], [7.235, 1.798, 25.093], [4.133, 6.688, 20.275], [8.987, 9.711, 23.984], [8.694, 1.659, 21.351], [8.994, 5.904, 25.515], [3.745, 3.047, 23.505], [2.12, 1.01, 17.981], [3.743, 5.574, 23.701], [1.881, 0.228, 19.792], [9.683, 3.316, 16.337], [5.491, 4.31, 21.821], [5.394, 1.597, 21.772], [8.979, 3.095, 25.469], [7.233, 3.045, 23.508], [1.99, 9.716, 23.978], [9.055, 9.501, 21.86], [0.238, 5.572, 23.7], [3.637, 8.36, 21.286], [2.04, 8.514, 16.218], [0.287, 2.888, 21.301], [8.992, 4.156, 21.832], [5.742, 5.521, 17.818], [2.266, 1.718, 21.137], [2.021, 5.65, 20.044], [1.349, 5.683, 11.348], [0.235, 8.297, 23.5], [7.244, 7.052, 25.093], [8.985, 5.506, 20.202], [7.245, 8.296, 23.503], [6.098, 1.238, 15.183], [3.874, 8.401, 17.095], [0.149, 2.98, 13.786], [2.03, 4.985, 16.339], [4.139, 3.466, 16.822], [6.531, 4.732, 14.546], [7.906, 3.225, 17.626], [5.489, 9.026, 21.845], [1.203, 1.116, 11.444], [5.945, 2.257, 16.922], [0.232, 9.447, 19.761], [7.5, 9.442, 19.842], [0.65, 2.226, 17.254], [0.162, 1.516, 19.846], [7.53, 3.916, 12.799], [5.924, 8.354, 17.266], [8.344, 0.986, 18.269], [0.288, 7.541, 17.598], [1.613, 10.28, 15.372], [3.394, 9.428, 19.629], [0.131, 6.721, 19.888], [9.956, 5.546, 15.581], [7.004, 10.083, 17.614], [2.974, 6.766, 12.99]]}, "structure_after_r2SCAN": {"cell_angstrom": [10.5, 10.5, 31.0], "elements": "O O O O O O Si Si Si O O O Si O Si Si Si Si O O O O O Si O O O Si O O Si O O O Si O O O Si O O Si O O O O O Si Si O Si O O O O O Si O O Si O Si O Si Si Si O O Si O O O O Hf Hf O Hf Hf O O Hf O O O Hf O O O O O O O Hf O Hf O O O O O Hf Hf O O O Hf Hf Hf O Hf O Hf O O O Hf O Hf O O O O O Hf O O O O O Hf O O Hf O Hf O O O Hf O O Hf Hf O Hg Hg Hg Hg Hg Hg Hg O O O O O Hg O O O O Hg Hg O O Hg Hg O", "tags": "110011000000110100011000011101011011011011000001000010111000010101010111122221121222212121222121212221222112111121121212212111122212111111112212111111111111111111111111", "positions_angstrom": [[-0.445, 4.574, 20.117], [3.789, 5.366, 10.917], [2.245, 6.961, 6.269], [9.739, 0.756, 5.483], [1.587, 9.071, 12.385], [7.55, 10.116, 9.977], [4.377, 3.445, 7.051], [8.325, 4.834, 6.831], [2.793, 5.748, 7.198], [3.972, 4.904, 6.418], [1.731, 2.239, 9.121], [9.006, 8.667, 5.81], [4.816, 0.128, 12.511], [4.09, 9.23, 12.951], [6.05, 4.673, 9.059], [8.577, 0.603, 10.769], [5.438, 9.182, 6.887], [8.047, 7.608, 6.608], [8.058, 1.578, 7.254], [3.795, 1.344, 12.984], [3.608, 7.918, 10.723], [2.16, 9.079, 8.02], [0.265, 2.458, 7.059], [9.608, 6.411, 8.842], [4.755, 3.789, 8.611], [6.986, 3.964, 10.159], [9.803, 4.909, 12.929], [0.618, 10.097, 11.56], [3.973, 8.956, 6.212], [9.69, 1.343, 9.814], [6.451, 1.424, 7.131], [7.624, 1.734, 11.393], [2.865, 3.963, 12.814], [10.213, 9.863, 7.69], [10.347, 5.015, 11.408], [0.119, 3.524, 10.815], [1.187, 9.284, 5.612], [5.663, 6.201, 9.545], [4.177, 2.945, 12.951], [9.506, 5.06, 7.944], [9.473, 5.943, 10.394], [2.726, 5.424, 12.108], [5.422, 9.258, 8.53], [1.712, 4.614, 7.669], [3.032, 2.526, 6.937], [6.487, 8.022, 6.481], [5.645, 2.652, 6.419], [4.121, 6.584, 9.902], [9.346, 2.083, 6.393], [3.34, 6.514, 8.51], [2.411, 8.58, 6.484], [6.914, 4.845, 7.678], [6.213, 0.241, 13.316], [8.411, 7.38, 8.216], [0.624, 9.443, 10.115], [9.511, 10.291, 11.893], [0.576, 2.082, 10.271], [0.404, 7.352, 8.613], [8.251, 6.157, 5.894], [1.647, 2.975, 7.692], [6.047, 0.08, 6.328], [3.031, 8.254, 12.234], [5.942, 1.275, 8.664], [6.776, 3.11, 11.524], [10.173, 9.781, 6.069], [5.982, 10.405, 9.562], [8.738, 3.546, 5.91], [5.076, 0.05, 10.896], [0.667, 8.96, 8.634], [5.157, 2.985, 11.644], [7.955, 5.615, 18.339], [4.984, 3.448, 14.244], [1.293, 6.706, 18.395], [1.243, 4.824, 24.181], [8.24, 4.818, 24.187], [-0.509, 0.682, 23.89], [-0.504, 7.407, 25.282], [6.584, 8.633, 21.476], [7.052, 6.501, 15.818], [6.494, 5.933, 23.902], [8.406, 0.538, 20.203], [6.494, 0.684, 23.896], [4.745, 6.264, 25.714], [-0.525, 3.404, 23.698], [2.992, 2.154, 25.282], [6.524, 4.424, 20.083], [1.241, 1.014, 25.699], [2.905, 4.529, 19.922], [4.74, 3.452, 25.667], [1.168, 9.876, 22.026], [1.251, 8.707, 25.646], [3.01, 8.656, 23.694], [-0.513, 2.156, 25.281], [8.179, 7.313, 21.818], [3.001, 7.409, 25.282], [1.272, 2.097, 14.96], [8.247, 8.704, 25.659], [8.146, 8.4, 17.655], [1.247, 6.267, 25.705], [1.234, 3.454, 25.648], [4.746, 10.069, 24.178], [-0.519, 8.441, 21.594], [8.243, 1.009, 25.707], [2.995, 0.684, 23.888], [4.751, 8.706, 25.657], [6.379, 3.184, 21.648], [4.731, 5.599, 19.959], [4.746, 4.818, 24.19], [6.313, 7.082, 20.045], [3.053, 3.304, 21.587], [1.284, 4.542, 22.036], [6.574, 7.102, 17.717], [4.737, 1.009, 25.705], [4.715, 2.353, 20.55], [1.238, 7.355, 21.768], [6.49, 2.155, 25.289], [3.399, 6.983, 20.529], [8.242, 10.068, 24.18], [7.993, 2.035, 21.488], [8.249, 6.262, 25.711], [3.0, 3.405, 23.701], [1.594, 1.301, 18.276], [2.998, 5.931, 23.897], [1.199, 0.531, 20.077], [9.539, 3.726, 16.407], [4.744, 4.668, 22.015], [4.677, 1.938, 21.984], [8.233, 3.452, 25.665], [6.488, 3.402, 23.704], [1.244, 10.073, 24.174], [8.316, 9.847, 22.018], [-0.508, 5.93, 23.896], [2.908, 8.681, 21.515], [1.378, 8.919, 16.457], [-0.451, 3.194, 21.518], [8.253, 4.507, 22.037], [4.971, 5.843, 18.02], [1.537, 2.048, 21.406], [1.278, 5.947, 20.36], [1.297, 5.718, 11.448], [-0.51, 8.655, 23.696], [6.498, 7.409, 25.289], [8.256, 5.808, 20.426], [6.5, 8.653, 23.699], [6.182, 1.372, 14.976], [3.258, 8.892, 17.211], [0.157, 3.363, 13.926], [2.289, 5.239, 17.064], [4.042, 3.52, 16.355], [6.943, 5.016, 14.312], [7.487, 3.473, 17.89], [4.76, 9.351, 22.02], [1.201, 1.125, 11.454], [5.875, 2.384, 16.708], [-0.468, 9.741, 19.929], [6.747, 9.89, 20.003], [0.375, 2.648, 17.467], [-0.503, 1.825, 20.049], [7.379, 3.723, 12.856], [5.282, 8.752, 17.398], [7.851, 1.311, 18.368], [-0.389, 7.897, 17.857], [1.229, 10.714, 15.571], [2.68, 9.72, 19.855], [-0.583, 7.015, 20.123], [9.236, 5.819, 16.271], [6.39, 10.488, 17.719], [2.977, 6.794, 12.999]]}, "run_times": ["melt and quench of 2 cells with the learned potential PET-MAD, 64 runs (168 atoms): 2,185 to 7,542 s each on 4 vCPUs (AMD EPYC, Intel Xeon).", "r²SCAN relaxation, 117 runs (168 atoms): 182 to 1,627 s each on 16 vCPUs (AMD EPYC, Intel Xeon).", "HSE06 single point, 3 runs (168 atoms): 560 to 1,955 s each on 16 vCPUs (AMD EPYC, Intel Xeon)."]}